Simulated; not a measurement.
{"material": "RhPb₂ on AlGaN₂(000-1)", "family": "contacts to nitride semiconductors", "design": {"semiconductor": "AlGaN2", "face": "(000-1)", "contact": "RhPb2"}, "name": "RhPb₂ on AlGaN₂(000-1)", "semiconductor": "AlGaN2", "semiconductor_face": "(000-1)", "contact": "RhPb2", "contact_structure": "relaxed from COD 1524519", "contact_space_group": "I4/mcm", "spin": "none, so any magnetic order is left out", "terminating_element": null, "segregated_element": null, "method": "Periodic cells of alternating semiconductor and contact, each with two interfaces and its own orientation of the contact, which takes the strain. The learned potential PET-MAD chose each cell's endings and arrangement. Our DFT code then relaxed all but the semiconductor's middle in r²SCAN (PAW, 480 eV). A barrier joins r²SCAN's Fermi level to the bulk's HSE06 band edges through the electrostatic potential in that middle, with spin–orbit coupling in the valence edge. It is the named face's, and the interface energy is the mean of that face's and the opposite one's. The interface energy is against the bulk semiconductor and the strained contact, whose strain energy is the learned potential's, at the chemical potentials given, and against the pure element for any added atoms. A relaxation has settled once its forces are under 0.12 eV/Å and the next step promises under 0.03 eV, or once they are under 0.35 eV/Å and two steps have gained under 0.03 eV.", "check_against_measurements": {"summary": "This method failed its comparison with measurements on such contacts. Against published electron barriers of 13 contacts on GaN and AlN, it was 1.16 eV off (root mean square), though studies of n-type and p-type layers differ by more than that among themselves. Within one study, the difference between two contacts was 1.00 eV off, which is worse than the 0.42 eV of predicting none. AlGaN₂, BN, most compounds and interface energies are unchecked. That comparison came before the search was made to favour stoichiometric faces, and a rerun of most of its cases was still worse than predicting none. The calculated gaps of GaN and AlN are 3.15 and 5.61 eV, against a measured 3.43 (Liu et al., MRS Proceedings) and 6.02 (Physical Review B 82, 075208, 2010). So these values are this method's, and aren't known to be a real contact's.", "properties": {}}, "notes": ["on this polar face the barrier is rough, as the potential's slope in the semiconductor's middle is followed in a straight line to the face", "every interface is clean and at 0 K; the search lets the outer 3 to 4 Å of each crystal mix, which for a reactive metal can take up most or all of the contact, as that may be only 11 Å thick", "the search is short and can miss the lowest arrangement, and the barriers have no image lowering or band bending", "the k-mesh is shifted to leave out the zone's centre, so states at a band's very edge aren't sampled; a negative barrier means that the Fermi level lies in the band, and its size is rough", "VASP supplied the band edges' small steps from the k-mesh to the true extrema, and the spin–orbit shift", "AlGaN₂ is an ordered crystal, which stands for the alloy with equal parts", "the search could add or remove outer atoms, so the element that meets the contact needn't be the one that usually ends this face"], "caution": "Some of these results are doubtful; see the notes after them.", "electron_barrier_eV": 2.84, "hole_barrier_eV": 1.35, "hse06_band_gap_eV": 4.18, "interface_energy_J_per_m2": 1.18, "values_are": "means over the cells", "cells_without_a_result": 0, "barrier_standard_error_eV": 0.14, "barrier_standard_error_is": "from the 0.27 eV by which such a contact's cells usually scatter", "chemical_potentials_against_the_elements_eV": {"Al": -1.51, "Ga": -1.51, "N": -0.76, "Rh": -0.17, "Pb": -0.08}, "cells": [{"contact_face": "(101)", "contact_strains_percent": [2.8, -2.9], "area_angstrom2": 60.0, "formula": "Al35Ga28N63Pb24Rh13", "electron_barrier_eV": 2.83, "hole_barrier_eV": 1.35, "interface_energy_J_per_m2": 1.04, "rough_electron_barrier_at_the_opposite_face_eV": 1.23, "k_mesh": [6, 2, 1], "largest_force_eV_per_angstrom": 0.088, "relaxation_settled": true, "thickest_mixed_layer_angstrom": 0.0, "contact_atoms": 37, "contact_atoms_over_3.6_angstrom_from_the_semiconductors": 24, "structure_from_the_learned_potential": {"lattice_angstrom": [[4.718, 2.724, 0.0], [-7.864, 8.172, 0.0], [3.259, 0.652, 37.118]], "species": ["Pb", "Pb", "Rh", "Rh", "Pb", "Pb", "Pb", "Rh", "Pb", "Rh", "Pb", "Pb", "Rh", "Al", "Al", "Al", "Al", "N", "N", "N", "N", "N", "N", "N", "Al", "Al", "Al", "Ga", "Ga", "Ga", "Ga", "N", "N", "N", "N", "N", "N", "N", "Ga", "Ga", "Ga", "Al", "Al", "Al", "Al", "Al", "Al", "Al", "N", "N", "N", "N", "N", "N", "N", "Ga", "Ga", "Ga", "Ga", "Ga", "Ga", "Ga", "N", "N", "N", "N", "N", "N", "N", "Al", "Al", "Al", "Al", "Al", "Al", "Al", "N", "N", "N", "N", "N", "N", "N", "Ga", "Ga", "Ga", "Ga", "Ga", "Ga", "Ga", "N", "N", "N", "N", "N", "N", "N", "Al", "Al", "Al", "Al", "Al", "Al", "Al", "N", "N", "N", "N", "N", "N", "N", "Ga", "Ga", "Ga", "Ga", "Ga", "Ga", "Ga", "N", "N", "N", "N", "N", "N", "N", "Al", "Al", "Al", "Al", "Al", "Al", "Al", "N", "N", "N", "N", "N", "N", "N", "Pb", "Pb", "Rh", "Pb", "Rh", "Pb", "Pb", "Pb", "Rh", "Rh", "Pb", "Pb", "Pb", "Pb", "Rh", "Rh", "Pb", "Pb", "Pb", "Pb", "Rh", "Rh", "Pb", "Pb"], "cartesian_positions_angstrom": [[0.48, 4.721, -15.82], [-5.766, 7.432, -15.811], [-3.764, 9.424, -15.492], [-2.274, 3.911, -15.462], [-2.338, 6.851, -15.055], [-0.687, 1.365, -14.995], [2.108, 1.945, -13.464], [-2.946, 1.906, -12.729], [-4.098, 4.724, -13.259], [-4.477, 7.686, -13.181], [-7.158, 6.817, -12.905], [-0.947, 3.942, -13.006], [-1.886, 6.56, -12.349], [-1.663, 2.667, -10.496], [-4.683, 8.13, -10.654], [-3.136, 5.472, -10.396], [-1.562, 8.133, -10.366], [-0.048, 3.599, -9.946], [-6.256, 9.127, -10.043], [-1.517, 6.312, -9.887], [-3.167, 3.654, -9.882], [-4.729, 6.355, -9.901], [3.178, 3.609, -9.876], [-3.142, 9.056, -9.884], [1.586, 2.839, -10.565], [-7.834, 8.159, -10.332], [0.06, 5.413, -10.559], [-3.154, 3.628, -7.901], [-4.724, 6.371, -7.911], [3.146, 3.632, -7.889], [-3.154, 9.068, -7.898], [0.007, 5.424, -7.272], [1.566, 2.722, -7.3], [-7.838, 8.177, -7.312], [-3.155, 5.451, -7.278], [-1.571, 8.167, -7.282], [-4.731, 8.18, -7.282], [-1.575, 2.725, -7.28], [-6.267, 9.099, -7.98], [-1.557, 6.337, -7.864], [-0.012, 3.62, -7.951], [-4.723, 8.176, -5.371], [-3.148, 5.448, -5.365], [-1.571, 8.171, -5.367], [-1.57, 2.724, -5.371], [0.006, 5.437, -5.363], [0.01, 0.004, -5.385], [1.57, 2.719, -5.381], [-6.292, 9.08, -4.819], [-4.72, 6.358, -4.82], [-3.145, 9.082, -4.828], [-3.145, 3.631, -4.818], [-1.571, 6.352, -4.822], [3.146, 3.626, -4.832], [0.002, 3.625, -4.816], [-6.291, 9.08, -2.846], [-4.718, 6.356, -2.846], [-3.145, 9.08, -2.846], [-3.145, 3.632, -2.846], [-1.573, 6.356, -2.846], [3.145, 3.632, -2.846], [0.0, 3.632, -2.846], [-4.718, 8.172, -2.178], [-3.145, 5.448, -2.178], [-1.573, 8.172, -2.178], [-1.573, 2.724, -2.178], [0.0, 5.448, -2.178], [0.0, 0.0, -2.178], [1.573, 2.724, -2.178], [-4.718, 8.172, -0.286], [-3.145, 5.448, -0.286], [-1.573, 8.172, -0.286], [-1.573, 2.724, -0.286], [0.0, 5.448, -0.286], [0.0, 0.0, -0.286], [1.573, 2.724, -0.286], [-6.291, 9.08, 0.286], [-4.718, 6.356, 0.286], [-3.145, 9.08, 0.286], [-3.145, 3.632, 0.286], [-1.573, 6.356, 0.286], [3.145, 3.632, 0.286], [0.0, 3.632, 0.286], [-6.291, 9.08, 2.252], [-4.718, 6.356, 2.252], [-3.145, 9.08, 2.252], [-3.145, 3.632, 2.252], [-1.573, 6.356, 2.252], [3.145, 3.632, 2.252], [0.0, 3.632, 2.252], [-4.718, 8.172, 2.919], [-3.145, 5.448, 2.919], [-1.573, 8.172, 2.919], [-1.573, 2.724, 2.919], [0.0, 5.448, 2.919], [0.0, 0.0, 2.919], [1.573, 2.724, 2.919], [-4.718, 8.178, 4.812], [-3.142, 5.444, 4.812], [-1.573, 8.171, 4.815], [-1.572, 2.722, 4.822], [0.002, 5.447, 4.815], [-0.001, 0.005, 4.819], [1.576, 2.724, 4.821], [-6.293, 9.082, 5.395], [-4.714, 6.359, 5.363], [-3.147, 9.084, 5.379], [-3.146, 3.628, 5.392], [-1.572, 6.351, 5.379], [3.146, 3.632, 5.406], [0.002, 3.631, 5.388], [-4.707, 6.365, 7.315], [0.006, 3.632, 7.353], [-3.15, 9.088, 7.343], [-1.574, 6.345, 7.343], [1.569, 0.913, 7.368], [-3.154, 3.628, 7.364], [3.151, 3.634, 7.386], [-1.56, 8.178, 7.938], [-4.718, 8.169, 7.996], [-3.155, 5.45, 7.996], [-1.568, 2.739, 8.024], [-7.857, 8.164, 8.039], [-0.012, 5.44, 8.024], [1.57, 2.729, 8.039], [-1.544, 8.19, 9.808], [-4.705, 8.162, 9.896], [-3.159, 5.449, 9.899], [-1.554, 2.773, 9.923], [-0.034, 5.438, 9.934], [-3.112, 10.848, 9.956], [1.568, 2.737, 9.953], [3.186, 3.647, 10.426], [-1.613, 6.393, 10.427], [-3.121, 9.015, 10.451], [-3.171, 3.639, 10.446], [-6.269, 9.08, 10.467], [-4.731, 6.355, 10.475], [0.022, 3.645, 10.563], [-2.59, 7.483, 12.349], [3.175, 4.137, 12.643], [-5.004, 6.234, 12.663], [0.813, 6.43, 12.671], [0.394, 3.521, 12.784], [-5.967, 9.073, 12.768], [-1.495, 4.543, 14.524], [-3.239, 9.903, 14.66], [-0.16, 1.834, 15.093], [-1.668, 7.497, 15.078], [-4.312, 6.561, 15.291], [1.757, 3.803, 15.461], [-5.909, 8.916, 16.808], [0.372, 6.286, 16.805], [-2.345, 5.496, 17.127], [3.891, 2.787, 17.251], [-2.452, 8.429, 17.606], [-0.931, 2.958, 17.592], [-4.465, 6.27, 19.044], [1.787, 3.498, 19.116], [-3.038, 3.747, 19.455], [-4.584, 9.13, 19.421], [-1.042, 5.684, 19.843], [-7.332, 8.408, 19.865]]}, "structure_relaxed_in_r2scan": {"lattice_angstrom": [[4.718, 2.724, 0.0], [-7.864, 8.172, 0.0], [3.215, 0.649, 37.155]], "species": ["Pb", "Pb", "Rh", "Rh", "Pb", "Pb", "Pb", "Rh", "Pb", "Rh", "Pb", "Pb", "Rh", "Al", "Al", "Al", "Al", "N", "N", "N", "N", "N", "N", "N", "Al", "Al", "Al", "Ga", "Ga", "Ga", "Ga", "N", "N", "N", "N", "N", "N", "N", "Ga", "Ga", "Ga", "Al", "Al", "Al", "Al", "Al", "Al", "Al", "N", "N", "N", "N", "N", "N", "N", "Ga", "Ga", "Ga", "Ga", "Ga", "Ga", "Ga", "N", "N", "N", "N", "N", "N", "N", "Al", "Al", "Al", "Al", "Al", "Al", "Al", "N", "N", "N", "N", "N", "N", "N", "Ga", "Ga", "Ga", "Ga", "Ga", "Ga", "Ga", "N", "N", "N", "N", "N", "N", "N", "Al", "Al", "Al", "Al", "Al", "Al", "Al", "N", "N", "N", "N", "N", "N", "N", "Ga", "Ga", "Ga", "Ga", "Ga", "Ga", "Ga", "N", "N", "N", "N", "N", "N", "N", "Al", "Al", "Al", "Al", "Al", "Al", "Al", "N", "N", "N", "N", "N", "N", "N", "Pb", "Pb", "Rh", "Pb", "Rh", "Pb", "Pb", "Pb", "Rh", "Rh", "Pb", "Pb", "Pb", "Pb", "Rh", "Rh", "Pb", "Pb", "Pb", "Pb", "Rh", "Rh", "Pb", "Pb"], "cartesian_positions_angstrom": [[0.502, 4.87, -15.772], [-5.68, 7.551, -15.869], [-3.654, 9.492, -15.545], [-2.277, 4.162, -15.539], [-2.272, 6.994, -15.149], [-0.519, 1.403, -15.223], [2.183, 2.1, -13.536], [-3.303, 1.982, -12.675], [-4.16, 4.933, -13.351], [-4.388, 7.798, -13.172], [-7.127, 7.035, -12.97], [-1.137, 3.777, -13.058], [-1.8, 6.534, -12.469], [-1.683, 2.679, -10.465], [-4.678, 8.131, -10.663], [-3.115, 5.474, -10.442], [-1.564, 8.09, -10.439], [-0.069, 3.589, -9.903], [-6.265, 9.119, -10.032], [-1.527, 6.304, -9.826], [-3.177, 3.661, -9.86], [-4.728, 6.341, -9.931], [3.161, 3.602, -9.9], [-3.132, 9.043, -9.904], [1.547, 2.833, -10.554], [-7.843, 8.146, -10.388], [0.037, 5.409, -10.538], [-3.164, 3.634, -7.904], [-4.724, 6.356, -7.949], [3.143, 3.623, -7.916], [-3.146, 9.056, -7.933], [0.006, 5.42, -7.25], [1.567, 2.711, -7.296], [-7.842, 8.168, -7.315], [-3.161, 5.452, -7.26], [-1.569, 8.166, -7.273], [-4.73, 8.171, -7.296], [-1.586, 2.712, -7.271], [-6.271, 9.091, -8.001], [-1.561, 6.333, -7.87], [-0.02, 3.616, -7.938], [-4.724, 8.171, -5.387], [-3.153, 5.447, -5.365], [-1.572, 8.171, -5.373], [-1.575, 2.717, -5.372], [0.003, 5.435, -5.36], [0.008, -0.003, -5.396], [1.57, 2.713, -5.387], [-6.292, 9.075, -4.819], [-4.722, 6.358, -4.812], [-3.149, 9.079, -4.824], [-3.145, 3.629, -4.809], [-1.573, 6.352, -4.813], [3.146, 3.621, -4.825], [0.001, 3.62, -4.811], [-6.291, 9.08, -2.846], [-4.718, 6.356, -2.846], [-3.145, 9.08, -2.846], [-3.145, 3.632, -2.846], [-1.573, 6.356, -2.846], [3.145, 3.632, -2.846], [0.0, 3.632, -2.846], [-4.718, 8.172, -2.178], [-3.145, 5.448, -2.178], [-1.573, 8.172, -2.178], [-1.573, 2.724, -2.178], [0.0, 5.448, -2.178], [0.0, 0.0, -2.178], [1.573, 2.724, -2.178], [-4.718, 8.172, -0.286], [-3.145, 5.448, -0.286], [-1.573, 8.172, -0.286], [-1.573, 2.724, -0.286], [0.0, 5.448, -0.286], [0.0, 0.0, -0.286], [1.573, 2.724, -0.286], [-6.291, 9.08, 0.286], [-4.718, 6.356, 0.286], [-3.145, 9.08, 0.286], [-3.145, 3.632, 0.286], [-1.573, 6.356, 0.286], [3.145, 3.632, 0.286], [0.0, 3.632, 0.286], [-6.291, 9.08, 2.252], [-4.718, 6.356, 2.252], [-3.145, 9.08, 2.252], [-3.145, 3.632, 2.252], [-1.573, 6.356, 2.252], [3.145, 3.632, 2.252], [0.0, 3.632, 2.252], [-4.718, 8.172, 2.919], [-3.145, 5.448, 2.919], [-1.573, 8.172, 2.919], [-1.573, 2.724, 2.919], [0.0, 5.448, 2.919], [0.0, 0.0, 2.919], [1.573, 2.724, 2.919], [-4.72, 8.174, 4.814], [-3.143, 5.44, 4.812], [-1.574, 8.168, 4.816], [-1.573, 2.717, 4.824], [0.001, 5.441, 4.816], [-0.001, 0.0, 4.82], [1.576, 2.721, 4.823], [-6.293, 9.079, 5.394], [-4.713, 6.356, 5.359], [-3.148, 9.08, 5.375], [-3.147, 3.624, 5.387], [-1.571, 6.347, 5.372], [3.146, 3.628, 5.403], [0.002, 3.626, 5.387], [-4.706, 6.358, 7.313], [0.006, 3.623, 7.354], [-3.152, 9.078, 7.34], [-1.574, 6.335, 7.336], [1.569, 0.903, 7.37], [-3.155, 3.619, 7.36], [3.151, 3.622, 7.384], [-1.56, 8.168, 7.927], [-4.717, 8.16, 7.995], [-3.153, 5.44, 7.988], [-1.57, 2.726, 8.015], [-7.857, 8.153, 8.037], [-0.012, 5.432, 8.017], [1.571, 2.719, 8.037], [-1.538, 8.178, 9.794], [-4.704, 8.143, 9.901], [-3.161, 5.444, 9.895], [-1.556, 2.756, 9.911], [-0.038, 5.428, 9.927], [-3.11, 10.836, 9.958], [1.565, 2.722, 9.953], [3.186, 3.632, 10.428], [-1.614, 6.386, 10.425], [-3.118, 8.997, 10.448], [-3.171, 3.629, 10.433], [-6.265, 9.065, 10.469], [-4.733, 6.336, 10.455], [0.014, 3.633, 10.542], [-2.531, 7.522, 12.342], [3.194, 4.171, 12.632], [-4.906, 6.223, 12.662], [0.873, 6.434, 12.656], [0.374, 3.554, 12.752], [-5.978, 9.077, 12.78], [-1.454, 4.603, 14.523], [-3.294, 9.96, 14.698], [-0.156, 1.874, 15.138], [-1.688, 7.558, 15.061], [-4.323, 6.605, 15.269], [1.767, 3.846, 15.429], [-5.933, 8.977, 16.766], [0.377, 6.35, 16.767], [-2.361, 5.591, 17.101], [3.834, 2.854, 17.282], [-2.443, 8.494, 17.592], [-0.931, 3.009, 17.583], [-4.453, 6.337, 19.008], [1.757, 3.604, 19.102], [-3.013, 3.808, 19.338], [-4.594, 9.144, 19.314], [-1.043, 5.778, 19.773], [-7.352, 8.51, 19.843]]}}, {"contact_face": "(101)", "contact_strains_percent": [2.8, -2.9], "area_angstrom2": 60.0, "formula": "Al35Ga28N63Pb28Rh15", "electron_barrier_eV": 2.83, "hole_barrier_eV": 1.36, "interface_energy_J_per_m2": 1.07, "rough_electron_barrier_at_the_opposite_face_eV": 0.8, "k_mesh": [6, 2, 1], "largest_force_eV_per_angstrom": 0.117, "relaxation_settled": true, "thickest_mixed_layer_angstrom": 0.0, "contact_atoms": 43, "contact_atoms_over_3.6_angstrom_from_the_semiconductors": 30, "structure_from_the_learned_potential": {"lattice_angstrom": [[4.718, 2.724, 0.0], [-7.864, 8.172, 0.0], [-0.458, 4.12, 39.384]], "species": ["Pb", "Pb", "Rh", "Rh", "Pb", "Pb", "Pb", "Rh", "Rh", "Pb", "Pb", "Pb", "Rh", "Al", "Al", "Al", "N", "N", "Al", "N", "N", "N", "N", "N", "Al", "Al", "Al", "Ga", "Ga", "Ga", "Ga", "N", "N", "N", "N", "N", "N", "Ga", "N", "Ga", "Ga", "Al", "Al", "Al", "Al", "Al", "Al", "Al", "N", "N", "N", "N", "N", "N", "N", "Ga", "Ga", "Ga", "Ga", "Ga", "Ga", "Ga", "N", "N", "N", "N", "N", "N", "N", "Al", "Al", "Al", "Al", "Al", "Al", "Al", "N", "N", "N", "N", "N", "N", "N", "Ga", "Ga", "Ga", "Ga", "Ga", "Ga", "Ga", "N", "N", "N", "N", "N", "N", "N", "Al", "Al", "Al", "Al", "Al", "Al", "Al", "N", "N", "N", "N", "N", "N", "N", "Ga", "Ga", "Ga", "Ga", "Ga", "Ga", "Ga", "N", "N", "N", "N", "N", "N", "N", "Al", "Al", "Al", "Al", "Al", "Al", "Al", "N", "N", "N", "N", "N", "N", "N", "Pb", "Pb", "Rh", "Pb", "Rh", "Pb", "Pb", "Pb", "Rh", "Rh", "Pb", "Pb", "Pb", "Pb", "Rh", "Rh", "Pb", "Pb", "Pb", "Pb", "Rh", "Rh", "Pb", "Pb", "Pb", "Pb", "Rh", "Rh", "Pb", "Pb"], "cartesian_positions_angstrom": [[-0.058, 0.458, -15.839], [-1.567, 5.876, -15.784], [-1.53, 3.045, -15.481], [-3.07, 8.511, -15.486], [-5.066, 6.534, -15.103], [1.286, 3.742, -14.978], [-4.968, 9.306, -13.333], [-0.698, 4.812, -13.112], [-7.258, 7.766, -13.13], [-2.205, 7.371, -13.026], [-0.617, 2.031, -13.022], [-3.426, 3.992, -13.326], [-4.757, 6.401, -12.357], [-0.058, 5.407, -10.666], [-7.805, 8.13, -10.657], [-4.714, 8.135, -10.446], [-3.172, 3.62, -10.002], [3.19, 3.636, -9.975], [-1.55, 8.201, -10.372], [-4.711, 6.352, -9.806], [-3.156, 9.076, -9.914], [-6.277, 9.073, -9.92], [0.011, 3.64, -9.874], [-1.584, 6.352, -9.935], [-1.555, 2.765, -10.434], [1.59, 2.731, -10.158], [-3.169, 5.468, -10.492], [-3.153, 9.083, -7.922], [-1.575, 6.348, -7.938], [-6.289, 9.05, -7.902], [-0.014, 3.662, -7.882], [-1.587, 2.728, -7.309], [-3.131, 5.426, -7.284], [1.584, 2.726, -7.331], [-1.589, 8.162, -7.281], [-4.714, 8.177, -7.265], [-7.858, 8.167, -7.276], [-4.711, 6.348, -7.828], [-0.002, 5.466, -7.281], [3.186, 3.639, -7.92], [-3.168, 3.628, -7.966], [-4.714, 8.175, -5.356], [-3.136, 5.438, -5.368], [-1.578, 8.165, -5.367], [-1.578, 2.725, -5.38], [0.002, 5.455, -5.369], [0.001, -0.001, -5.362], [1.577, 2.725, -5.386], [-6.291, 9.085, -4.827], [-4.717, 6.351, -4.83], [-3.144, 9.081, -4.816], [-3.143, 3.627, -4.819], [-1.573, 6.353, -4.818], [3.143, 3.632, -4.832], [0.0, 3.629, -4.84], [-6.291, 9.08, -2.846], [-4.718, 6.356, -2.846], [-3.145, 9.08, -2.846], [-3.145, 3.632, -2.846], [-1.573, 6.356, -2.846], [3.145, 3.632, -2.846], [0.0, 3.632, -2.846], [-4.718, 8.172, -2.178], [-3.145, 5.448, -2.178], [-1.573, 8.172, -2.178], [-1.573, 2.724, -2.178], [0.0, 5.448, -2.178], [0.0, 0.0, -2.178], [1.573, 2.724, -2.178], [-4.718, 8.172, -0.286], [-3.145, 5.448, -0.286], [-1.573, 8.172, -0.286], [-1.573, 2.724, -0.286], [0.0, 5.448, -0.286], [0.0, 0.0, -0.286], [1.573, 2.724, -0.286], [-6.291, 9.08, 0.286], [-4.718, 6.356, 0.286], [-3.145, 9.08, 0.286], [-3.145, 3.632, 0.286], [-1.573, 6.356, 0.286], [3.145, 3.632, 0.286], [0.0, 3.632, 0.286], [-6.291, 9.08, 2.252], [-4.718, 6.356, 2.252], [-3.145, 9.08, 2.252], [-3.145, 3.632, 2.252], [-1.573, 6.356, 2.252], [3.145, 3.632, 2.252], [0.0, 3.632, 2.252], [-4.718, 8.172, 2.919], [-3.145, 5.448, 2.919], [-1.573, 8.172, 2.919], [-1.573, 2.724, 2.919], [0.0, 5.448, 2.919], [0.0, 0.0, 2.919], [1.573, 2.724, 2.919], [-4.716, 8.168, 4.817], [-3.146, 5.446, 4.824], [-1.572, 8.171, 4.821], [-1.573, 2.732, 4.815], [0.001, 5.452, 4.814], [0.006, -0.004, 4.808], [1.573, 2.726, 4.818], [-6.29, 9.076, 5.375], [-4.72, 6.353, 5.398], [-3.147, 9.078, 5.39], [-3.15, 3.631, 5.4], [-1.572, 6.353, 5.393], [3.156, 3.636, 5.36], [-0.002, 3.641, 5.383], [3.178, 3.643, 7.31], [-1.57, 6.347, 7.363], [-6.291, 9.071, 7.337], [-3.154, 9.078, 7.362], [-0.002, 3.66, 7.35], [-4.727, 6.35, 7.373], [-3.156, 3.626, 7.379], [1.594, 2.74, 7.915], [-1.563, 2.722, 7.989], [-4.73, 8.171, 8.018], [-3.142, 10.896, 8.014], [-1.589, 8.158, 8.019], [-3.145, 5.448, 8.021], [-0.01, 5.455, 8.077], [1.634, 2.754, 9.767], [-1.53, 2.708, 9.883], [-4.761, 8.197, 9.924], [-1.62, 8.136, 9.919], [-3.131, 5.447, 9.918], [0.018, 0.025, 9.939], [0.003, 5.437, 10.029], [-4.76, 6.345, 10.407], [1.564, 0.984, 10.44], [0.057, 3.59, 10.439], [-3.167, 9.082, 10.459], [-3.105, 3.629, 10.459], [3.162, 3.638, 10.473], [-1.601, 6.348, 10.579], [0.88, 2.422, 12.38], [-4.768, 5.852, 12.63], [3.32, 3.731, 12.664], [-2.404, 3.604, 12.672], [-1.982, 6.481, 12.8], [-3.486, 9.122, 12.755], [-0.089, 5.432, 14.528], [-6.189, 8.225, 14.708], [-1.416, 8.128, 15.126], [0.066, 2.445, 15.107], [2.708, 3.388, 15.304], [-3.346, 6.165, 15.466], [-3.543, 9.22, 16.829], [-1.971, 3.659, 16.795], [0.749, 4.451, 17.136], [-5.478, 7.186, 17.297], [0.871, 1.538, 17.644], [-0.661, 7.001, 17.594], [2.885, 3.697, 19.11], [-3.364, 6.434, 19.119], [-3.274, 3.49, 19.446], [-4.857, 8.998, 19.49], [-0.57, 4.271, 19.815], [-2.12, 9.703, 19.863], [0.925, 1.847, 21.294], [-0.619, 7.309, 21.337], [-2.636, 5.345, 21.689], [3.682, 2.571, 21.745], [2.177, 5.19, 22.078], [-4.099, 7.898, 22.109]]}, "structure_relaxed_in_r2scan": {"lattice_angstrom": [[4.718, 2.724, 0.0], [-7.864, 8.172, 0.0], [-0.597, 3.956, 39.34]], "species": ["Pb", "Pb", "Rh", "Rh", "Pb", "Pb", "Pb", "Rh", "Rh", "Pb", "Pb", "Pb", "Rh", "Al", "Al", "Al", "N", "N", "Al", "N", "N", "N", "N", "N", "Al", "Al", "Al", "Ga", "Ga", "Ga", "Ga", "N", "N", "N", "N", "N", "N", "Ga", "N", "Ga", "Ga", "Al", "Al", "Al", "Al", "Al", "Al", "Al", "N", "N", "N", "N", "N", "N", "N", "Ga", "Ga", "Ga", "Ga", "Ga", "Ga", "Ga", "N", "N", "N", "N", "N", "N", "N", "Al", "Al", "Al", "Al", "Al", "Al", "Al", "N", "N", "N", "N", "N", "N", "N", "Ga", "Ga", "Ga", "Ga", "Ga", "Ga", "Ga", "N", "N", "N", "N", "N", "N", "N", "Al", "Al", "Al", "Al", "Al", "Al", "Al", "N", "N", "N", "N", "N", "N", "N", "Ga", "Ga", "Ga", "Ga", "Ga", "Ga", "Ga", "N", "N", "N", "N", "N", "N", "N", "Al", "Al", "Al", "Al", "Al", "Al", "Al", "N", "N", "N", "N", "N", "N", "N", "Pb", "Pb", "Rh", "Pb", "Rh", "Pb", "Pb", "Pb", "Rh", "Rh", "Pb", "Pb", "Pb", "Pb", "Rh", "Rh", "Pb", "Pb", "Pb", "Pb", "Rh", "Rh", "Pb", "Pb", "Pb", "Pb", "Rh", "Rh", "Pb", "Pb"], "cartesian_positions_angstrom": [[0.04, 0.537, -15.831], [-1.491, 5.927, -15.792], [-1.401, 3.076, -15.534], [-3.02, 8.639, -15.548], [-4.965, 6.586, -15.138], [1.383, 3.807, -14.98], [-4.887, 9.441, -13.379], [-0.641, 4.904, -13.125], [-7.137, 7.828, -13.039], [-2.216, 7.457, -13.073], [-0.525, 2.124, -13.034], [-3.336, 3.996, -13.338], [-4.694, 6.342, -12.387], [-0.072, 5.409, -10.682], [-7.805, 8.112, -10.641], [-4.729, 8.125, -10.504], [-3.185, 3.622, -9.992], [3.17, 3.621, -9.97], [-1.566, 8.194, -10.411], [-4.739, 6.356, -9.791], [-3.173, 9.063, -9.903], [-6.285, 9.067, -9.903], [-0.0, 3.63, -9.889], [-1.59, 6.349, -9.928], [-1.577, 2.747, -10.455], [1.573, 2.713, -10.246], [-3.193, 5.48, -10.494], [-3.162, 9.072, -7.94], [-1.581, 6.347, -7.955], [-6.292, 9.052, -7.92], [-0.015, 3.652, -7.912], [-1.592, 2.722, -7.311], [-3.139, 5.425, -7.28], [1.576, 2.723, -7.311], [-1.596, 8.157, -7.268], [-4.723, 8.175, -7.25], [-7.867, 8.164, -7.277], [-4.725, 6.35, -7.849], [-0.008, 5.457, -7.282], [3.17, 3.628, -7.944], [-3.175, 3.627, -7.984], [-4.721, 8.174, -5.359], [-3.142, 5.436, -5.376], [-1.584, 8.163, -5.37], [-1.582, 2.721, -5.391], [-0.003, 5.451, -5.379], [-0.004, -0.003, -5.373], [1.571, 2.723, -5.389], [-6.297, 9.083, -4.818], [-4.72, 6.349, -4.821], [-3.148, 9.081, -4.809], [-3.147, 3.625, -4.816], [-1.576, 6.35, -4.812], [3.14, 3.631, -4.826], [-0.005, 3.628, -4.832], [-6.291, 9.08, -2.846], [-4.718, 6.356, -2.846], [-3.145, 9.08, -2.846], [-3.145, 3.632, -2.846], [-1.573, 6.356, -2.846], [3.145, 3.632, -2.846], [0.0, 3.632, -2.846], [-4.718, 8.172, -2.178], [-3.145, 5.448, -2.178], [-1.573, 8.172, -2.178], [-1.573, 2.724, -2.178], [0.0, 5.448, -2.178], [0.0, 0.0, -2.178], [1.573, 2.724, -2.178], [-4.718, 8.172, -0.286], [-3.145, 5.448, -0.286], [-1.573, 8.172, -0.286], [-1.573, 2.724, -0.286], [0.0, 5.448, -0.286], [0.0, 0.0, -0.286], [1.573, 2.724, -0.286], [-6.291, 9.08, 0.286], [-4.718, 6.356, 0.286], [-3.145, 9.08, 0.286], [-3.145, 3.632, 0.286], [-1.573, 6.356, 0.286], [3.145, 3.632, 0.286], [0.0, 3.632, 0.286], [-6.291, 9.08, 2.252], [-4.718, 6.356, 2.252], [-3.145, 9.08, 2.252], [-3.145, 3.632, 2.252], [-1.573, 6.356, 2.252], [3.145, 3.632, 2.252], [0.0, 3.632, 2.252], [-4.718, 8.172, 2.919], [-3.145, 5.448, 2.919], [-1.573, 8.172, 2.919], [-1.573, 2.724, 2.919], [0.0, 5.448, 2.919], [0.0, 0.0, 2.919], [1.573, 2.724, 2.919], [-4.716, 8.172, 4.82], [-3.147, 5.451, 4.827], [-1.573, 8.174, 4.825], [-1.573, 2.736, 4.818], [0.0, 5.457, 4.816], [0.005, -0.001, 4.811], [1.574, 2.73, 4.82], [-6.288, 9.08, 5.372], [-4.72, 6.358, 5.395], [-3.147, 9.082, 5.387], [-3.149, 3.636, 5.395], [-1.572, 6.358, 5.391], [3.157, 3.64, 5.356], [0.0, 3.646, 5.376], [3.181, 3.65, 7.309], [-1.568, 6.355, 7.364], [-6.289, 9.079, 7.337], [-3.153, 9.085, 7.363], [0.001, 3.668, 7.344], [-4.727, 6.359, 7.375], [-3.156, 3.636, 7.376], [1.597, 2.748, 7.91], [-1.56, 2.733, 7.977], [-4.728, 8.179, 8.02], [-3.138, 10.904, 8.008], [-1.588, 8.167, 8.015], [-3.145, 5.458, 8.018], [-0.005, 5.461, 8.067], [1.639, 2.773, 9.766], [-1.528, 2.718, 9.871], [-4.76, 8.212, 9.931], [-1.621, 8.149, 9.918], [-3.129, 5.458, 9.919], [0.013, 0.037, 9.934], [0.006, 5.442, 10.019], [-4.76, 6.356, 10.409], [1.559, 1.0, 10.438], [0.057, 3.595, 10.436], [-3.166, 9.1, 10.462], [-3.101, 3.639, 10.447], [3.166, 3.656, 10.453], [-1.592, 6.358, 10.559], [0.838, 2.375, 12.357], [-4.789, 5.841, 12.62], [3.243, 3.728, 12.667], [-2.441, 3.606, 12.663], [-1.97, 6.446, 12.769], [-3.496, 9.153, 12.775], [-0.114, 5.374, 14.502], [-6.131, 8.216, 14.731], [-1.451, 8.159, 15.114], [0.088, 2.462, 15.062], [2.732, 3.393, 15.293], [-3.342, 6.164, 15.423], [-3.532, 9.206, 16.805], [-1.958, 3.645, 16.772], [0.786, 4.418, 17.108], [-5.41, 7.129, 17.296], [0.855, 1.511, 17.607], [-0.633, 6.981, 17.54], [2.863, 3.667, 19.08], [-3.331, 6.402, 19.066], [-3.313, 3.455, 19.405], [-4.882, 8.993, 19.413], [-0.59, 4.214, 19.759], [-2.12, 9.648, 19.81], [0.906, 1.776, 21.243], [-0.627, 7.245, 21.281], [-2.647, 5.266, 21.599], [3.687, 2.472, 21.679], [2.131, 5.133, 22.035], [-4.138, 7.81, 22.042]]}}, {"contact_face": "(112)", "contact_strains_percent": [-0.8, -2.6], "area_angstrom2": 51.4, "formula": "Al30Ga24N54Pb20Rh11", "electron_barrier_eV": 2.91, "hole_barrier_eV": 1.27, "interface_energy_J_per_m2": 1.25, "rough_electron_barrier_at_the_opposite_face_eV": 1.0, "k_mesh": [6, 4, 1], "largest_force_eV_per_angstrom": 0.032, "relaxation_settled": true, "thickest_mixed_layer_angstrom": 0.0, "contact_atoms": 31, "contact_atoms_over_3.6_angstrom_from_the_semiconductors": 21, "structure_from_the_learned_potential": {"lattice_angstrom": [[4.718, 2.724, 0.0], [-4.718, 8.172, 0.0], [-0.774, 5.01, 37.299]], "species": ["Pb", "Rh", "Pb", "Rh", "Pb", "Pb", "Pb", "Rh", "Al", "Al", "Al", "N", "N", "N", "N", "N", "N", "Al", "Al", "Al", "Ga", "Ga", "Ga", "N", "Ga", "N", "N", "N", "N", "N", "Ga", "Ga", "Al", "Al", "Al", "Al", "Al", "Al", "N", "N", "N", "N", "N", "N", "Ga", "Ga", "Ga", "Ga", "Ga", "Ga", "N", "N", "N", "N", "N", "N", "Al", "Al", "Al", "Al", "Al", "Al", "N", "N", "N", "N", "N", "N", "Ga", "Ga", "Ga", "Ga", "Ga", "Ga", "N", "N", "N", "N", "N", "N", "Al", "Al", "Al", "Al", "Al", "Al", "N", "N", "N", "N", "N", "N", "Ga", "Ga", "Ga", "Ga", "Ga", "Ga", "N", "N", "N", "N", "N", "N", "Al", "Al", "Al", "Al", "Al", "Al", "N", "N", "N", "N", "N", "N", "Pb", "Pb", "Pb", "Rh", "Rh", "Pb", "Pb", "Pb", "Rh", "Rh", "Pb", "Pb", "Pb", "Pb", "Rh", "Rh", "Pb", "Pb", "Pb", "Pb", "Rh", "Rh", "Pb"], "cartesian_positions_angstrom": [[3.122, 3.619, -15.401], [-1.6, 3.592, -14.501], [0.706, 5.338, -13.345], [-3.97, 7.734, -14.493], [-1.319, 8.846, -13.352], [0.54, 2.138, -13.262], [-2.682, 5.722, -13.051], [2.978, 3.528, -12.572], [-4.812, 8.219, -10.53], [3.141, 5.335, -10.529], [1.638, 2.76, -10.502], [-1.534, 6.376, -9.897], [0.005, 9.112, -9.947], [1.544, 0.903, -9.998], [3.139, 3.624, -9.74], [-0.018, 3.605, -9.997], [1.606, 6.339, -9.945], [-1.565, 8.185, -10.457], [0.017, 5.443, -10.456], [-3.121, 5.458, -10.353], [1.557, 0.907, -7.954], [3.142, 3.627, -7.817], [-0.008, 3.616, -7.954], [-1.577, 8.187, -7.306], [1.589, 6.341, -7.922], [0.012, 5.435, -7.306], [-3.146, 5.446, -7.317], [1.547, 2.707, -7.28], [0.017, -0.005, -7.263], [3.15, 5.462, -7.263], [-0.004, 9.099, -7.922], [-1.555, 6.364, -7.899], [1.572, 8.17, -5.383], [-1.574, 8.177, -5.379], [3.149, 5.457, -5.358], [0.005, 5.443, -5.379], [0.01, -0.003, -5.358], [1.563, 2.717, -5.367], [0.001, 9.074, -4.827], [-3.141, 9.078, -4.816], [1.569, 6.358, -4.826], [-1.573, 6.355, -4.84], [3.143, 3.63, -4.829], [0.002, 3.635, -4.815], [0.0, 9.08, -2.846], [-3.145, 9.08, -2.846], [1.573, 6.356, -2.846], [-1.573, 6.356, -2.846], [3.145, 3.632, -2.846], [0.0, 3.632, -2.846], [1.573, 8.172, -2.178], [-1.573, 8.172, -2.178], [3.145, 5.448, -2.178], [0.0, 5.448, -2.178], [0.0, 0.0, -2.178], [1.573, 2.724, -2.178], [1.573, 8.172, -0.286], [-1.573, 8.172, -0.286], [3.145, 5.448, -0.286], [0.0, 5.448, -0.286], [0.0, 0.0, -0.286], [1.573, 2.724, -0.286], [0.0, 9.08, 0.286], [-3.145, 9.08, 0.286], [1.573, 6.356, 0.286], [-1.573, 6.356, 0.286], [3.145, 3.632, 0.286], [0.0, 3.632, 0.286], [0.0, 9.08, 2.252], [-3.145, 9.08, 2.252], [1.573, 6.356, 2.252], [-1.573, 6.356, 2.252], [3.145, 3.632, 2.252], [0.0, 3.632, 2.252], [1.573, 8.172, 2.919], [-1.573, 8.172, 2.919], [3.145, 5.448, 2.919], [0.0, 5.448, 2.919], [0.0, 0.0, 2.919], [1.573, 2.724, 2.919], [1.575, 8.173, 4.816], [-1.571, 8.172, 4.819], [3.145, 5.447, 4.82], [0.001, 5.449, 4.819], [-0.0, 0.0, 4.82], [1.575, 2.725, 4.808], [0.002, 9.08, 5.386], [-3.146, 9.086, 5.38], [1.574, 6.358, 5.386], [-1.574, 6.355, 5.388], [3.141, 3.629, 5.39], [0.005, 3.628, 5.381], [0.018, 3.625, 7.344], [1.576, 0.929, 7.343], [1.575, 6.36, 7.356], [0.004, 9.08, 7.355], [-1.581, 6.352, 7.361], [3.13, 3.624, 7.361], [-1.558, 2.722, 7.983], [0.005, 0.015, 7.98], [0.002, 5.439, 7.986], [-1.581, 8.18, 7.986], [1.563, 8.167, 8.028], [1.567, 2.722, 8.071], [-1.528, 2.724, 9.863], [0.024, 0.038, 9.86], [0.01, 5.434, 9.882], [-1.58, 8.188, 9.883], [1.56, 8.164, 9.952], [1.571, 2.723, 10.027], [-1.564, 6.361, 10.382], [-0.02, 9.11, 10.428], [1.588, 6.324, 10.43], [3.158, 3.637, 10.498], [-0.017, 3.654, 10.528], [-3.135, 9.055, 10.527], [2.126, 5.267, 12.491], [-0.673, 10.116, 12.484], [-1.263, 6.535, 12.637], [-2.954, 8.704, 12.68], [-0.231, 3.989, 12.681], [0.87, 2.32, 14.416], [-1.875, 4.352, 15.154], [-3.466, 7.099, 15.15], [-1.566, 9.185, 15.34], [0.882, 4.954, 15.343], [3.329, 3.743, 16.124], [-0.219, 7.142, 16.749], [0.237, 3.763, 17.793], [-2.915, 9.224, 17.792], [-0.179, 9.893, 17.789], [2.179, 5.804, 17.795], [-2.448, 5.856, 18.521], [3.414, 3.794, 19.577], [-0.76, 8.686, 20.481], [0.851, 5.902, 20.484], [-1.176, 3.915, 20.182], [-3.498, 7.924, 20.181], [1.1, 2.458, 21.204]]}, "structure_relaxed_in_r2scan": {"lattice_angstrom": [[4.718, 2.724, 0.0], [-4.718, 8.172, 0.0], [-0.71, 5.04, 37.258]], "species": ["Pb", "Rh", "Pb", "Rh", "Pb", "Pb", "Pb", "Rh", "Al", "Al", "Al", "N", "N", "N", "N", "N", "N", "Al", "Al", "Al", "Ga", "Ga", "Ga", "N", "Ga", "N", "N", "N", "N", "N", "Ga", "Ga", "Al", "Al", "Al", "Al", "Al", "Al", "N", "N", "N", "N", "N", "N", "Ga", "Ga", "Ga", "Ga", "Ga", "Ga", "N", "N", "N", "N", "N", "N", "Al", "Al", "Al", "Al", "Al", "Al", "N", "N", "N", "N", "N", "N", "Ga", "Ga", "Ga", "Ga", "Ga", "Ga", "N", "N", "N", "N", "N", "N", "Al", "Al", "Al", "Al", "Al", "Al", "N", "N", "N", "N", "N", "N", "Ga", "Ga", "Ga", "Ga", "Ga", "Ga", "N", "N", "N", "N", "N", "N", "Al", "Al", "Al", "Al", "Al", "Al", "N", "N", "N", "N", "N", "N", "Pb", "Pb", "Pb", "Rh", "Rh", "Pb", "Pb", "Pb", "Rh", "Rh", "Pb", "Pb", "Pb", "Pb", "Rh", "Rh", "Pb", "Pb", "Pb", "Pb", "Rh", "Rh", "Pb"], "cartesian_positions_angstrom": [[3.103, 3.609, -15.467], [-1.632, 3.607, -14.5], [0.704, 5.304, -13.402], [-3.986, 7.682, -14.502], [-1.346, 8.855, -13.403], [0.515, 2.115, -13.278], [-2.643, 5.74, -13.061], [2.96, 3.526, -12.588], [-4.831, 8.24, -10.556], [3.148, 5.316, -10.556], [1.643, 2.765, -10.514], [-1.538, 6.376, -9.907], [0.003, 9.116, -9.95], [1.546, 0.904, -9.984], [3.133, 3.625, -9.714], [-0.016, 3.611, -9.984], [1.606, 6.34, -9.95], [-1.568, 8.193, -10.491], [0.021, 5.442, -10.491], [-3.129, 5.458, -10.38], [1.556, 0.91, -7.975], [3.141, 3.629, -7.821], [-0.006, 3.617, -7.975], [-1.575, 8.189, -7.301], [1.593, 6.339, -7.947], [0.014, 5.438, -7.301], [-3.145, 5.448, -7.316], [1.543, 2.707, -7.266], [0.022, -0.006, -7.252], [3.152, 5.47, -7.252], [-0.005, 9.106, -7.947], [-1.552, 6.368, -7.922], [1.572, 8.171, -5.395], [-1.573, 8.178, -5.388], [3.148, 5.46, -5.363], [0.004, 5.445, -5.388], [0.011, -0.004, -5.363], [1.56, 2.717, -5.37], [0.002, 9.074, -4.818], [-3.14, 9.078, -4.805], [1.569, 6.361, -4.818], [-1.573, 6.356, -4.832], [3.144, 3.632, -4.82], [0.001, 3.638, -4.805], [0.0, 9.08, -2.846], [-3.145, 9.08, -2.846], [1.573, 6.356, -2.846], [-1.573, 6.356, -2.846], [3.145, 3.632, -2.846], [0.0, 3.632, -2.846], [1.573, 8.172, -2.178], [-1.573, 8.172, -2.178], [3.145, 5.448, -2.178], [0.0, 5.448, -2.178], [0.0, 0.0, -2.178], [1.573, 2.724, -2.178], [1.573, 8.172, -0.286], [-1.573, 8.172, -0.286], [3.145, 5.448, -0.286], [0.0, 5.448, -0.286], [0.0, 0.0, -0.286], [1.573, 2.724, -0.286], [0.0, 9.08, 0.286], [-3.145, 9.08, 0.286], [1.573, 6.356, 0.286], [-1.573, 6.356, 0.286], [3.145, 3.632, 0.286], [0.0, 3.632, 0.286], [0.0, 9.08, 2.252], [-3.145, 9.08, 2.252], [1.573, 6.356, 2.252], [-1.573, 6.356, 2.252], [3.145, 3.632, 2.252], [0.0, 3.632, 2.252], [1.573, 8.172, 2.919], [-1.573, 8.172, 2.919], [3.145, 5.448, 2.919], [0.0, 5.448, 2.919], [0.0, 0.0, 2.919], [1.573, 2.724, 2.919], [1.572, 8.172, 4.819], [-1.572, 8.171, 4.823], [3.145, 5.446, 4.822], [-0.001, 5.449, 4.823], [-0.002, 0.001, 4.822], [1.573, 2.724, 4.812], [0.001, 9.081, 5.382], [-3.146, 9.086, 5.377], [1.574, 6.357, 5.382], [-1.576, 6.354, 5.384], [3.139, 3.629, 5.386], [0.004, 3.629, 5.377], [0.016, 3.624, 7.344], [1.574, 0.926, 7.344], [1.573, 6.359, 7.355], [0.003, 9.08, 7.354], [-1.583, 6.35, 7.362], [3.13, 3.623, 7.361], [-1.56, 2.722, 7.981], [0.005, 0.012, 7.98], [0.001, 5.439, 7.98], [-1.58, 8.178, 7.979], [1.561, 8.166, 8.022], [1.567, 2.721, 8.059], [-1.531, 2.725, 9.865], [0.022, 0.036, 9.864], [0.006, 5.432, 9.877], [-1.583, 8.186, 9.877], [1.554, 8.162, 9.948], [1.569, 2.722, 10.013], [-1.567, 6.36, 10.373], [-0.027, 9.108, 10.434], [1.582, 6.319, 10.434], [3.151, 3.635, 10.498], [-0.016, 3.654, 10.51], [-3.134, 9.056, 10.509], [2.112, 5.232, 12.486], [-0.706, 10.113, 12.484], [-1.32, 6.504, 12.621], [-2.989, 8.69, 12.667], [-0.261, 3.965, 12.667], [0.867, 2.319, 14.429], [-1.876, 4.33, 15.141], [-3.482, 7.111, 15.141], [-1.567, 9.225, 15.33], [0.913, 4.931, 15.329], [3.332, 3.743, 16.121], [-0.207, 7.148, 16.647], [0.251, 3.79, 17.778], [-2.885, 9.222, 17.779], [-0.133, 9.863, 17.736], [2.18, 5.855, 17.735], [-2.427, 5.866, 18.468], [3.42, 3.793, 19.512], [-0.764, 8.714, 20.446], [0.871, 5.882, 20.444], [-1.168, 3.881, 20.149], [-3.516, 7.947, 20.15], [1.078, 2.442, 21.144]]}}, {"contact_face": "(112)", "contact_strains_percent": [-0.8, -2.6], "area_angstrom2": 51.4, "formula": "Al31Ga24N54Pb19Rh9", "electron_barrier_eV": 2.77, "hole_barrier_eV": 1.41, "interface_energy_J_per_m2": 1.36, "rough_electron_barrier_at_the_opposite_face_eV": 1.18, "k_mesh": [6, 4, 1], "largest_force_eV_per_angstrom": 0.047, "relaxation_settled": true, "thickest_mixed_layer_angstrom": 0.2, "contact_atoms": 28, "contact_atoms_over_3.6_angstrom_from_the_semiconductors": 17, "structure_from_the_learned_potential": {"lattice_angstrom": [[4.718, 2.724, 0.0], [-4.718, 8.172, 0.0], [1.57, -4.841, 36.318]], "species": ["Pb", "Pb", "Pb", "Pb", "Rh", "Rh", "Pb", "Al", "Al", "Al", "N", "N", "N", "N", "Al", "N", "N", "Al", "Al", "Al", "N", "Ga", "Ga", "Ga", "Ga", "N", "N", "N", "N", "N", "Ga", "Ga", "Al", "Al", "Al", "Al", "Al", "Al", "N", "N", "N", "N", "N", "N", "Ga", "Ga", "Ga", "Ga", "Ga", "Ga", "N", "N", "N", "N", "N", "N", "Al", "Al", "Al", "Al", "Al", "Al", "N", "N", "N", "N", "N", "N", "Ga", "Ga", "Ga", "Ga", "Ga", "Ga", "N", "N", "N", "N", "N", "N", "Al", "Al", "Al", "Al", "Al", "Al", "N", "N", "N", "N", "N", "N", "Ga", "Ga", "Ga", "Ga", "Ga", "Ga", "N", "N", "N", "N", "N", "N", "Al", "Al", "Al", "Al", "Al", "Al", "N", "N", "N", "N", "N", "N", "Pb", "Rh", "Pb", "Pb", "Pb", "Rh", "Pb", "Pb", "Rh", "Pb", "Pb", "Pb", "Pb", "Rh", "Rh", "Pb", "Pb", "Pb", "Pb", "Rh", "Rh"], "cartesian_positions_angstrom": [[-0.225, 10.698, -15.42], [-1.211, 4.289, -14.569], [0.956, 2.083, -13.473], [-1.917, 7.47, -13.43], [1.265, 8.038, -13.328], [3.27, 3.534, -12.537], [1.229, 5.368, -12.958], [-0.336, 9.64, -12.765], [-3.174, 5.43, -10.736], [-0.092, 0.092, -10.442], [-0.005, 9.098, -9.972], [0.017, 3.59, -9.977], [1.56, 0.926, -9.968], [-1.586, 6.331, -10.006], [-1.59, 8.165, -10.387], [1.61, 6.359, -9.953], [3.131, 3.646, -9.672], [0.02, 5.428, -10.381], [1.681, 2.771, -10.479], [-1.549, 2.618, -10.473], [-1.568, 8.166, -7.331], [-3.154, 9.086, -7.918], [-1.586, 6.34, -7.954], [1.592, 6.37, -7.955], [3.14, 3.636, -7.769], [0.006, 5.449, -7.336], [1.548, 2.707, -7.247], [-1.574, 2.756, -7.252], [-3.146, 5.449, -7.304], [-4.696, 8.154, -7.261], [0.003, 3.614, -7.927], [0.015, 9.083, -7.952], [1.574, 8.172, -5.384], [-1.567, 8.167, -5.392], [3.145, 5.466, -5.353], [0.003, 5.451, -5.395], [0.013, -0.012, -5.357], [1.563, 2.717, -5.346], [-0.0, 9.07, -4.824], [-3.136, 9.071, -4.816], [1.566, 6.36, -4.823], [-1.571, 6.353, -4.838], [3.149, 3.633, -4.827], [0.001, 3.642, -4.814], [0.0, 9.08, -2.846], [-3.145, 9.08, -2.846], [1.573, 6.356, -2.846], [-1.573, 6.356, -2.846], [3.145, 3.632, -2.846], [0.0, 3.632, -2.846], [1.573, 8.172, -2.178], [-1.573, 8.172, -2.178], [3.145, 5.448, -2.178], [0.0, 5.448, -2.178], [0.0, 0.0, -2.178], [1.573, 2.724, -2.178], [1.573, 8.172, -0.286], [-1.573, 8.172, -0.286], [3.145, 5.448, -0.286], [0.0, 5.448, -0.286], [0.0, 0.0, -0.286], [1.573, 2.724, -0.286], [0.0, 9.08, 0.286], [-3.145, 9.08, 0.286], [1.573, 6.356, 0.286], [-1.573, 6.356, 0.286], [3.145, 3.632, 0.286], [0.0, 3.632, 0.286], [0.0, 9.08, 2.252], [-3.145, 9.08, 2.252], [1.573, 6.356, 2.252], [-1.573, 6.356, 2.252], [3.145, 3.632, 2.252], [0.0, 3.632, 2.252], [1.573, 8.172, 2.919], [-1.573, 8.172, 2.919], [3.145, 5.448, 2.919], [0.0, 5.448, 2.919], [0.0, 0.0, 2.919], [1.573, 2.724, 2.919], [1.572, 8.173, 4.819], [-1.572, 8.17, 4.818], [3.146, 5.452, 4.812], [-0.001, 5.45, 4.817], [0.004, -0.003, 4.811], [1.575, 2.724, 4.818], [-0.002, 9.079, 5.396], [-3.145, 9.075, 5.384], [1.571, 6.357, 5.391], [-1.575, 6.354, 5.396], [3.153, 3.635, 5.373], [-0.001, 3.634, 5.38], [-1.58, 6.351, 7.367], [3.168, 3.644, 7.329], [-0.007, 9.082, 7.367], [-0.004, 3.636, 7.343], [-3.146, 9.07, 7.348], [1.57, 6.358, 7.36], [-0.002, 5.444, 8.014], [1.591, 2.732, 7.939], [-1.579, 8.167, 8.025], [-1.574, 2.727, 8.01], [1.56, 8.172, 8.036], [0.001, 0.002, 8.03], [1.629, 2.744, 9.802], [-1.605, 8.186, 9.926], [0.026, 5.423, 9.913], [3.152, 5.453, 9.923], [1.54, 8.157, 9.944], [0.016, 0.028, 9.952], [0.039, 3.599, 10.429], [1.567, 6.35, 10.485], [-1.575, 6.346, 10.456], [-3.147, 9.139, 10.471], [3.152, 3.648, 10.485], [-0.022, 9.082, 10.502], [0.653, 2.384, 12.401], [3.055, 3.674, 12.68], [-1.487, 5.87, 12.682], [-0.753, 9.33, 12.701], [1.654, 5.986, 12.871], [-0.518, 7.45, 14.748], [-3.327, 6.856, 15.033], [-0.428, 1.238, 15.161], [1.644, 3.167, 15.186], [-0.552, 4.644, 15.745], [-1.854, 9.305, 16.591], [0.946, 7.234, 17.302], [2.325, 4.477, 17.677], [0.389, 2.402, 17.682], [-1.814, 6.561, 17.372], [0.39, 10.594, 18.404], [-0.834, 4.424, 19.235], [1.856, 2.358, 20.275], [-1.216, 7.804, 19.922], [1.552, 8.503, 19.965], [3.812, 4.446, 20.266]]}, "structure_relaxed_in_r2scan": {"lattice_angstrom": [[4.718, 2.724, 0.0], [-4.718, 8.172, 0.0], [1.77, -4.74, 36.4]], "species": ["Pb", "Pb", "Pb", "Pb", "Rh", "Rh", "Pb", "Al", "Al", "Al", "N", "N", "N", "N", "Al", "N", "N", "Al", "Al", "Al", "N", "Ga", "Ga", "Ga", "Ga", "N", "N", "N", "N", "N", "Ga", "Ga", "Al", "Al", "Al", "Al", "Al", "Al", "N", "N", "N", "N", "N", "N", "Ga", "Ga", "Ga", "Ga", "Ga", "Ga", "N", "N", "N", "N", "N", "N", "Al", "Al", "Al", "Al", "Al", "Al", "N", "N", "N", "N", "N", "N", "Ga", "Ga", "Ga", "Ga", "Ga", "Ga", "N", "N", "N", "N", "N", "N", "Al", "Al", "Al", "Al", "Al", "Al", "N", "N", "N", "N", "N", "N", "Ga", "Ga", "Ga", "Ga", "Ga", "Ga", "N", "N", "N", "N", "N", "N", "Al", "Al", "Al", "Al", "Al", "Al", "N", "N", "N", "N", "N", "N", "Pb", "Rh", "Pb", "Pb", "Pb", "Rh", "Pb", "Pb", "Rh", "Pb", "Pb", "Pb", "Pb", "Rh", "Rh", "Pb", "Pb", "Pb", "Pb", "Rh", "Rh"], "cartesian_positions_angstrom": [[-0.305, 10.584, -15.465], [-1.37, 4.107, -14.65], [0.911, 2.011, -13.472], [-1.935, 7.319, -13.526], [1.167, 7.976, -13.253], [3.217, 3.543, -12.567], [1.104, 5.261, -13.026], [-0.468, 9.591, -12.766], [-3.182, 5.428, -10.722], [-0.104, 0.093, -10.463], [0.004, 9.104, -9.945], [0.006, 3.599, -9.969], [1.555, 0.926, -9.959], [-1.583, 6.347, -10.009], [-1.582, 8.188, -10.417], [1.61, 6.362, -9.945], [3.13, 3.647, -9.665], [0.026, 5.435, -10.426], [1.68, 2.78, -10.492], [-1.559, 2.608, -10.51], [-1.568, 8.172, -7.325], [-3.155, 9.092, -7.944], [-1.58, 6.348, -7.982], [1.597, 6.371, -7.97], [3.14, 3.641, -7.783], [0.007, 5.453, -7.33], [1.545, 2.71, -7.242], [-1.57, 2.762, -7.241], [-3.139, 5.455, -7.299], [-4.693, 8.161, -7.249], [0.001, 3.617, -7.956], [0.017, 9.092, -7.959], [1.576, 8.175, -5.392], [-1.568, 8.17, -5.401], [3.146, 5.47, -5.358], [0.002, 5.454, -5.405], [0.014, -0.007, -5.361], [1.562, 2.72, -5.355], [0.001, 9.073, -4.817], [-3.135, 9.075, -4.807], [1.565, 6.363, -4.816], [-1.57, 6.357, -4.829], [3.149, 3.636, -4.818], [0.002, 3.646, -4.805], [0.0, 9.08, -2.846], [-3.145, 9.08, -2.846], [1.573, 6.356, -2.846], [-1.573, 6.356, -2.846], [3.145, 3.632, -2.846], [0.0, 3.632, -2.846], [1.573, 8.172, -2.178], [-1.573, 8.172, -2.178], [3.145, 5.448, -2.178], [0.0, 5.448, -2.178], [0.0, 0.0, -2.178], [1.573, 2.724, -2.178], [1.573, 8.172, -0.286], [-1.573, 8.172, -0.286], [3.145, 5.448, -0.286], [0.0, 5.448, -0.286], [0.0, 0.0, -0.286], [1.573, 2.724, -0.286], [0.0, 9.08, 0.286], [-3.145, 9.08, 0.286], [1.573, 6.356, 0.286], [-1.573, 6.356, 0.286], [3.145, 3.632, 0.286], [0.0, 3.632, 0.286], [0.0, 9.08, 2.252], [-3.145, 9.08, 2.252], [1.573, 6.356, 2.252], [-1.573, 6.356, 2.252], [3.145, 3.632, 2.252], [0.0, 3.632, 2.252], [1.573, 8.172, 2.919], [-1.573, 8.172, 2.919], [3.145, 5.448, 2.919], [0.0, 5.448, 2.919], [0.0, 0.0, 2.919], [1.573, 2.724, 2.919], [1.569, 8.172, 4.822], [-1.574, 8.169, 4.821], [3.143, 5.451, 4.815], [-0.005, 5.45, 4.82], [-0.0, -0.003, 4.814], [1.572, 2.723, 4.821], [-0.004, 9.079, 5.392], [-3.147, 9.074, 5.378], [1.568, 6.356, 5.387], [-1.578, 6.354, 5.393], [3.151, 3.635, 5.369], [-0.004, 3.634, 5.376], [-1.585, 6.349, 7.368], [3.165, 3.643, 7.33], [-0.01, 9.082, 7.368], [-0.01, 3.634, 7.342], [-3.15, 9.067, 7.345], [1.565, 6.357, 7.359], [-0.007, 5.443, 8.007], [1.587, 2.73, 7.93], [-1.583, 8.165, 8.016], [-1.579, 2.726, 8.001], [1.556, 8.17, 8.03], [-0.002, 0.001, 8.022], [1.627, 2.739, 9.796], [-1.61, 8.185, 9.92], [0.02, 5.42, 9.909], [3.146, 5.447, 9.918], [1.528, 8.154, 9.942], [0.013, 0.029, 9.951], [0.033, 3.592, 10.416], [1.563, 6.347, 10.474], [-1.583, 6.341, 10.444], [-3.149, 9.14, 10.464], [3.145, 3.644, 10.462], [-0.032, 9.085, 10.49], [0.66, 2.434, 12.403], [3.095, 3.699, 12.668], [-1.499, 5.89, 12.676], [-0.786, 9.317, 12.7], [1.649, 5.991, 12.862], [-0.508, 7.416, 14.748], [-3.326, 6.886, 15.023], [-0.455, 1.262, 15.129], [1.643, 3.11, 15.162], [-0.465, 4.706, 15.777], [-1.826, 9.29, 16.58], [0.956, 7.26, 17.312], [2.359, 4.453, 17.678], [0.354, 2.423, 17.58], [-1.822, 6.574, 17.363], [0.461, 10.624, 18.399], [-0.754, 4.421, 19.244], [1.922, 2.382, 20.24], [-1.158, 7.755, 19.971], [1.615, 8.46, 19.887], [3.91, 4.433, 20.212]]}}], "notes_on_the_results": {"known_limit": "This design's search didn't favour stoichiometric faces. ", "notes": ["the chemical potentials given are in the middle of the range that the two crystals allow; the search could add or remove atoms at those, as if from a reservoir, and the interface energy includes what that gained; had the two crystals been their only source, with pure elements left over, the same cells would give about 3.4 J/m², or less if those elements reacted in turn"]}, "run_times": ["structure search with the learned potential PET-MAD, 4 runs (137 to 169 atoms): 545 to 1,085 s each on 16 vCPUs (AMD EPYC, Intel Xeon).", "r²SCAN relaxation in our DFT code, 4 runs (137 to 169 atoms): 214 to 679 s each on 16 vCPUs (AMD EPYC, Intel Xeon).", "r²SCAN single point in our DFT code (163 atoms): 778 s on 16 vCPUs (Intel Xeon).", "r²SCAN single point in our DFT code, 3 runs (137 to 169 atoms): 142 to 245 s each on 16 vCPUs (AMD EPYC)."]}